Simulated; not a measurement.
{"reaction": "[Zn(tBu)2]2 → 2 Zn(tBu)2", "what": "Splitting the dimer of bis(tert-butyl)zinc, in the gas", "ligands": {"tBu": "tert-butyl"}, "about": "Each species is calculated as one uncharged molecule in vacuum, in its lowest form found, whatever its form in a real solid, liquid or vapour. Molecules are chosen to fill series, and some have never been made.", "series": ["Splitting the dimer of ZnZ2, in the gas"], "method": {"program": "The DFT code, in Gaussian basis sets, with all electrons and scalar relativity (X2C).", "structures": "Shapes, conformers and spins were searched with the learned potential OrbMol-v2. The lowest few of each spin were then relaxed in PBE0-D3(BJ), which also gave the harmonic vibrations. That used x2c-TZVPPall on C and H, and the energies' basis on other atoms.", "energies": "Single points on those structures, each with a search for lower electronic states, in x2c-TZVPPall (quadruple zeta from K on) with added diffuse functions, and with no counterpoise correction. Open shells are unrestricted, and so is a singlet where that lowers it. Each species has the spin that is lowest in ωB97M-V, which is the main method. ωB97M(2) is a double hybrid.", "thermal_terms": "An ideal gas at 1 bar, of rigid rotors with PBE0-D3(BJ)'s unscaled harmonic vibrations. The entropy of modes under about 100 cm⁻¹ is damped by Grimme's formula. Only one conformer counts, so entropies and free energies of floppy molecules are rough. All the methods share these terms, and the spin–orbit shift.", "charges_and_bond_orders": "Intrinsic charges and spin populations come from the DFT code's own form of intrinsic atomic orbitals, and bond orders are Wiberg–Mayer indices in similar orbitals.", "spin_orbit_coupling": "Only degenerate radicals' first-order lowering is counted, from their PBE0 orbitals, or for a free atom from the DFT code's built-in PBE atom."}, "check_against_measurements": "This reaction counts as unchecked, as the check had too few cases like it. On 20 measured enthalpies of splitting dimers (halides of Li, Na, K, Al, Ga, In, Sn and Fe, and Al2Me6), ωB97M-V is off by a mean of 5 kJ/mol (3.1%), and passes the marks that were set beforehand.", "check_of_the_search": "Of 139 random reactions that were searched again, with 2.5 times the effort and other random starts, 0 of 263 species and 2 of 32 saddles came out over 4 kJ/mol lower. The largest fall in a barrier was 41 kJ/mol (13%). The reaction enthalpies moved by a mean of 0.1 kJ/mol (0.04%). That leaves out 1 whose repeat hadn't ended.", "products_less_reactants": {"enthalpy_at_298_K_kJ_per_mol": {"ωB97M-V": 37.5, "PBE0-D3(BJ)": 34.9, "r²SCAN-D4": 34.9, "ωB97M(2)": 35.9}, "agreement": "The 4 values agree on its sign. They span 3 kJ/mol, or 7% of ωB97M-V's.", "its_parts_kJ_per_mol": {"ωB97M-V electronic energy": 43.3, "spin–orbit shift": 0.0, "PBE0-D3(BJ) zero-point energy": -4.1, "heating to 298 K": -1.7}, "PBE0-D3(BJ)_entropy_at_298_K_J_per_mol_K": 205, "ωB97M-V_Gibbs_energy_at_1_bar_kJ_per_mol": {"298 K": -24, "500 K": -68, "700 K": -113}, "D3(BJ)_dispersion's_part_of_PBE0's_value_kJ_per_mol": 45.1}, "ceilings_on_the_rate": {"method": "A rough ceiling, as no path was searched: the equilibrium constant, times the rate at which the two products would rejoin if every collision of hard spheres 5 Å across did so, and at most kT/h. A barrier to rejoining, a change of spin or the need to line up makes the real rate lower, perhaps by powers of ten. It's the forward rate alone, in the high-pressure limit, so a small molecule at a reactor's pressure can be far slower, and a surface far faster. The rates aren't checked against measurements, and an error of 10 kJ/mol changes one 8-fold at 300 °C. The methods share their entropies, whose error can be tenfold too, and isn't in the spread.", "200 °C": "In every method it's at the cap that kT/h sets, 10^13.0 per s, so the energies don't limit it.", "300 °C": "In every method it's at the cap that kT/h sets, 10^13.1 per s, so the energies don't limit it.", "400 °C": "In every method it's at the cap that kT/h sets, 10^13.1 per s, so the energies don't limit it."}, "species": [{"species": "[Zn(tBu)2]2", "name": "bis(tert-butyl)zinc dimer", "formula": "C16H36Zn2", "spin": "singlet", "starts_relaxed": {"by the learned potential": 60, "by DFT, until clearly higher": 2}, "in_PBE0-D3(BJ)": {"bonds_to_the_centre": [{"ligand": "tBu", "count": 4, "distances_Å": {"Zn–C": 1.975}, "bond_order": 0.5, "relaxed_force_constant_N_per_m": 189, "ligand's_intrinsic_charge_e": -0.55}], "angles_degrees": {"C–Zn–C": [169]}, "distance_between_the_centres_Å": 3.195, "bond_order_between_the_centres": 0.0, "centre's_charge_e": {"intrinsic": 1.1, "Bader": 0.78}, "dipole_moment_D": 0.0, "highest_filled_level_eV": -6.08, "orbital_gap_eV": 5.31, "zero_point_energy_kJ_per_mol": 1266.0, "entropy_at_298_K_J_per_mol_K": 728, "strongest_harmonic_infrared_bands_[cm⁻¹,km/mol]": [[835, 56], [1498, 97], [2984, 872], [3067, 333], [3103, 290]], "atoms_Å": "Zn 0.000 0.000 0.000; C -1.576 -1.400 -2.671; C -1.932 -0.109 -3.393; C -3.449 -0.031 -3.556; C -1.291 -0.121 -4.779; H -2.034 -1.461 -1.681; H -1.935 -2.269 -3.242; H -0.497 -1.524 -2.553; H -3.813 -0.896 -4.130; H -3.764 0.866 -4.096; H -3.972 -0.040 -2.596; H -1.537 0.773 -5.359; H -0.201 -0.196 -4.734; H -1.650 -0.986 -5.356; C 1.881 0.451 -2.222; C 1.784 -0.158 -0.831; C 2.790 0.535 0.086; C 2.135 -1.642 -0.911; H 1.202 -0.028 -2.932; H 1.669 1.523 -2.221; H 2.898 0.328 -2.624; H 2.788 0.118 1.097; H 3.810 0.412 -0.308; H 2.607 1.609 0.171; H 2.110 -2.128 0.068; H 1.462 -2.195 -1.571; H 3.153 -1.770 -1.308; Zn -1.338 1.530 -2.465; C -2.837 0.645 0.460; C -1.632 -0.016 1.112; C -1.971 -1.472 1.425; C -1.315 0.706 2.420; H -3.129 0.150 -0.470; H -3.708 0.601 1.131; H -2.661 1.701 0.240; H -2.839 -1.522 2.099; H -1.149 -1.993 1.924; H -2.229 -2.042 0.529; H -0.472 0.254 2.951; H -1.082 1.763 2.268; H -2.181 0.661 3.097; C -0.141 3.364 -0.496; C -0.895 3.342 -1.818; C -0.046 4.026 -2.887; C -2.201 4.117 -1.659; H -0.715 2.911 0.316; H 0.821 2.849 -0.559; H 0.073 4.401 -0.195; H -0.551 4.067 -3.856; H 0.169 5.065 -2.593; H 0.917 3.530 -3.037; H -2.775 4.160 -2.589; H -2.850 3.688 -0.891; H -1.992 5.155 -1.362"}}, {"species": "Zn(tBu)2", "name": "bis(tert-butyl)zinc", "formula": "C8H18Zn", "spin": "singlet", "starts_relaxed": {"by the learned potential": 32, "by DFT, until clearly higher": 1}, "in_PBE0-D3(BJ)": {"bonds_to_the_centre": [{"ligand": "tBu", "count": 2, "distances_Å": {"Zn–C": 1.967}, "bond_order": 0.5, "relaxed_force_constant_N_per_m": 196, "ligand's_intrinsic_charge_e": -0.56}], "angles_degrees": {"C–Zn–C": [180]}, "centre's_charge_e": {"intrinsic": 1.1, "Bader": 0.78}, "dipole_moment_D": 0.0, "highest_filled_level_eV": -5.98, "orbital_gap_eV": 5.61, "zero_point_energy_kJ_per_mol": 630.9, "entropy_at_298_K_J_per_mol_K": 467, "strongest_harmonic_infrared_bands_[cm⁻¹,km/mol]": [[836, 34], [1497, 59], [2981, 467], [3064, 167], [3098, 172]], "atoms_Å": "Zn 0.000 0.000 0.000; C -1.372 -2.511 0.227; C -1.238 -1.184 0.968; C -2.611 -0.525 1.063; C -0.712 -1.447 2.375; H -2.064 -3.178 0.762; H -0.417 -3.038 0.147; H -1.767 -2.384 -0.784; H -2.579 0.424 1.605; H -3.311 -1.180 1.603; H -3.048 -0.331 0.080; H -1.401 -2.108 2.922; H -0.616 -0.529 2.961; H 0.265 -1.939 2.367; C 1.984 2.073 0.024; C 1.238 1.184 -0.966; C 2.249 0.349 -1.746; C 0.462 2.065 -1.941; H 2.577 1.494 0.737; H 1.307 2.713 0.598; H 2.680 2.737 -0.509; H 2.851 -0.289 -1.092; H 2.947 1.003 -2.289; H 1.770 -0.295 -2.488; H -0.077 1.479 -2.690; H -0.266 2.704 -1.433; H 1.150 2.729 -2.485"}}], "notes_on_the_results": {"remarks": ["The lowest dimer found is a loose pair, with no bonded bridge."]}, "run_times": ["search over shapes, conformers and spins, with the learned potential OrbMol-v2, 2 runs (27 to 54 atoms): 154 to 1,140 s each on 4 vCPUs (AMD EPYC).", "PBE0-D3(BJ) relaxations and vibrations, in the DFT code (54 atoms): 951 s on 32 vCPUs (AMD EPYC).", "single points in four functionals, with PBE0's charges and bond orders, in the DFT code (54 atoms): 355 s on 32 vCPUs (AMD EPYC).", "PBE0-D3(BJ) relaxations and vibrations, in the DFT code (27 atoms): 123 s on 16 vCPUs (AMD EPYC).", "single points in four functionals, with PBE0's charges and bond orders, in the DFT code (27 atoms): 121 s on 16 vCPUs (AMD EPYC)."]}